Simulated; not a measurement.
{"formula": "Ba3YMg4", "space_group": "P4/mmm", "property": "optical response and colour of a metal", "method": {"name": "r²SCAN", "program": "dft", "known_error": "In our tests on 21 metals, its reflectance near 633 nm missed the measured one by 4 percentage points in the median, but by 19 to 28 in copper, TiN and AuAl₂, and in an earlier test by 38 in VN."}, "notes": ["The spectrum is that of independent particles, without local fields or spin–orbit coupling. The free electrons' damping isn't calculated, but taken as 0.1 eV. The transitions between bands are smeared by 0.1 eV, and their lifetimes, which would smooth peaks and dips, are left out.", "A reflectance is a flat surface's at normal incidence, and the colour is that of its mirror reflection in daylight. They and ε are means over polarisations. The film is free-standing and has that mean ε, and the sunlight is AM1.5G. The sphere is far smaller than the wavelength, and a value for a range is a mean over photon energy. The dip is the lowest clear local minimum from 390 to 750 nm, and its place is only rough.", "These are the figures of the magnetic order that is given, and can change much with that order. The plasma energy and colour can be far off if the moments are false.", "The lowest plasmon is taken as the first energy at which ε₁ rises through zero with an ε₂ under 2, or under 5 if that zero is sharp. The strongest peak of energy loss can lie far higher. Over 8 eV ε₁ often grazes zero, so the plasmon can be many eV wide, and another zero could have counted. Its energy hasn't been tested against measurement."], "caution": "The crystal's structure or ground state is in some doubt; see the notes after the results.", "structure": {"cell": {"a": 4.142, "c": 17.53}, "sites": [["Ba", "1a", 0, 0, 0], ["Ba", "2g", 0, 0, 0.2681], ["Y", "1b", 0, 0, 0.5], ["Mg", "2h", 0.5, 0.5, 0.1329], ["Mg", "2h", 0.5, 0.5, 0.4063]], "relaxed_in": "r²SCAN", "starting_structure": "a calculated one from the Alexandria database"}, "values": {"unscreened_plasma_energy_of_free_electrons_eV": 3.11, "least_unscreened_plasma_energy_over_polarisations_eV": 2.33, "polarisation_of_plasmon_and_onset": "across c", "lowest_plasmon_eV": 8.79, "interband_onset_eV": null, "reflectance_percent": {"450 nm": 53, "550 nm": 48, "633 nm": 47, "650 nm": 47}, "permittivity_at_633_nm": {"ε1": -1.6, "ε2": 11}, "dip_in_reflectance": {"wavelength_nm": 630, "reflectance_percent": 47}, "interband_ε2": {"0.5 eV": 64, "0.75 eV": 44, "1 eV": 22, "1.25 eV": 14, "1.5 eV": 12, "2 eV": 11, "3 eV": 7.5, "5 eV": 2.7}, "plasmonic_quality_−ε1/ε2_at_633_nm": 0.15, "colour_CIELAB": {"L*": 75, "a*": 1, "b*": -4, "C*": 4}, "sunlight_absorbed_by_an_opaque_piece_percent": 42, "daylight_through_a_10_nm_film_percent": 37, "width_of_hyperbolic_range_eV": 0.0, "absorption_of_a_small_sphere_in_water_um2_per_um3": {"400 to 700 nm": 27, "700 to 1350 nm": 9.6}, "mean_interband_ε2_from_800_to_2500_nm": 29}, "ground_state": {"method": "r²SCAN", "program": "dft", "energy_above_hull_meV_per_atom": 42, "magnetic_order": "ferromagnetic", "kind_of_order_is_decided_in_this_method": false}, "notes_on_the_results": {"notes": ["The free electrons' plasma energy is 3.11 eV (3.4 across c and 2.3 along c). The plasmon is given for light polarised across c, where the crystal conducts best. With the transitions between bands, the lowest plasmon lies at 8.79 eV, where that polarisation's ε₁ rises through zero and ε₂, with the free electrons' part, is 0.25.", "For light polarised across c, the ε₂ of the transitions between bands is already over 1 at 0.3 eV, the lowest energy that is looked at, so no onset is given. A clear window, in which it stays under 1 just above the plasmon, is looked for only where the plasmon lies under 5 eV.", "At 633 nm, depending on the polarisation, it reflects 48% across c and 44% along c, a contrast of 4 points.", "The absorption of a small sphere of it in water has no strong, clear peak between 0.5 and 5 eV, but rises to 153 μm² per μm³ by 5 eV. The sphere's plasmon needs ε₁ near −3.5 and a small ε₂.", "The remaining notes are on the crystal's structure and ground state.", "The magnetic order is undecided, since a rougher run with opposed spins, which are slight within the atomic spheres, ended near or below parallel spins and wasn't followed up. DFT often gives a metal weak moments that the real one lacks, so this one's may not be real."]}, "run_times": {"this_property": ["r²SCAN single point with independent-particle optics (8 atoms, 288 k-points, 143 bands, k·p interpolation between the k-points, spin-polarised): 2.9 min on 4 vCPUs (AMD EPYC)."]}}